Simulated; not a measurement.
{"formula": "Sr2ZnWO6", "space_group": "P2_1/c", "property": "point defect", "of": {"defect": "interstitial H"}, "method": {"name": "r²SCAN supercell at one k-point, searched from several starting structures in PBEsol, corrected for its size, and set against HSE06's band edges", "program": "VASP 6.6.1, with our DFT code for the band edges and the permittivity, and pydefect 0.10.1 for the correction"}, "notes": ["Charges from +1 to −1 were calculated, in a supercell of 80 atoms whose images lie 11.2 Å apart. There, at one mean-value k-point, away from Γ, VASP relaxed eleven defect structures with PBEsol, and then, with r²SCAN, the best at each charge that the defect held. A relaxation stops, often at its first step in the second functional, once it is predicted to gain under 4 meV more in the first or 8 meV in the second, and that gain is counted. One that runs out of steps may have up to 50 meV left. The size correction (after Kumagai and Oba) uses a static permittivity of 25 to 32 by axis.", "Only its likeliest places were calculated, so a lower one may have been missed. Only the nearest neighbours are listed, so longer bonds may be left out. In such a compound of W, HSE06's gap may be too wide as well as too narrow, and the levels' depths err with it. The edges' error also passes into the formation energies of charged states, and of those with a shallow or localised carrier.", "The remaining notes are on the crystal's structure and ground state.", "In a wide-gap oxide of Ti, V, Nb, Ta, Mo or W, the gap in r²SCAN is typically 0 to 15% below the measured edge of absorption, by our tests.", "With spin–orbit coupling a gap in r²SCAN is usually too narrow, so it needn't be nearer the real one than the gap without."], "caution": "Some of these results are doubtful; see the notes after them.", "structure": {"cell": {"a": 5.627, "b": 5.607, "c": 9.713, "beta": 125.35}, "sites": [["Sr", "4e", 0.2524, 0.017, 0.7495], ["Zn", "2a", 0, 0, 0], ["W", "2d", 0.5, 0, 0.5], ["O", "4e", 0.2077, 0.0063, 0.2609], ["O", "4e", 0.2666, 0.7173, 0.0273], ["O", "4e", 0.3125, 0.2373, 0.0279]], "relaxed_in": "r²SCAN", "starting_structure": "a measured one from the Crystallography Open Database"}, "values": {"host_band_gap_eV": 4.58, "stable_charges": [1, 0, -1], "transition_levels": [{"charges": "+1/0", "above_valence_band_eV": 3.66, "below_conduction_band_eV": 0.92, "kind": "electron localised at the defect"}, {"charges": "0/-1", "above_valence_band_eV": null, "below_conduction_band_eV": null}], "formation_energy_with_fermi_level_at_valence_band_top_eV": {"+1": -1.68, "0": 1.98, "-1": 6.5}, "formation_energy_with_fermi_level_in_mid_gap_eV": 0.61, "growth_for_these_energies": {"favours_the_defect": "most", "chemical_potentials_from_elements_at_0_K_eV": {"H": -0.71}, "in_equilibrium_with": ["H₂ gas at 1000 K and 1 bar"]}, "unpaired_electrons": {"+1": 0, "0": 1, "-1": 0}, "capture_of_a_carrier": {"charge_before": 0, "captures": "hole", "zero_phonon_line_eV": 3.66, "relaxation_energy_eV": 0.98, "mean_phonon_energy_meV": 73, "huang_rhys_factor": 13.5, "classical_barrier_to_nonradiative_capture_eV": 1.84, "emission_peak_if_radiative_eV": 2.68, "emission_width_at_300_K_eV": 0.67}}, "ground_state": {"method": "r²SCAN", "program": "our DFT code", "energy_above_hull_meV_per_atom": 0, "magnetic_order": "none"}, "notes_on_the_results": {"notes": ["The perfect crystal gains by a distortion that a defect or a carrier set off in another calculation, so it is probably unstable at 0 K, and these numbers are for the undistorted form.", "Aligned by the mean electrostatic potential, HSE06's valence-band top lies 0.88 eV below r²SCAN's, and its conduction-band bottom 0.37 eV above r²SCAN's, whose gap is 3.32 eV with the supercell's settings. These values leave out spin–orbit coupling, which narrows the ground state's gap by 0.10 eV. Unless it is said below, a deep level stays put while those edges move, so its depth changes by that edge's shift.", "At the level (+1/0) the electron is localised on a single W (one with 6 O neighbours). Its energy is taken from the orbital that it fills, in the distorted cell with that orbital empty, since r²SCAN would spread it out, and moves with the conduction-band bottom from r²SCAN to HSE06. The level (0/−1) isn't settled, since if the localised electron comes out too deep, it comes out too near the conduction band. The crossing (+1/−1) doesn't depend on that, and lies 4.09 eV above the valence-band top.", "At a charge of +1, it has 1 O at 0.97 Å. At a charge of −1, it has 1 W at 1.69 Å, 2 O at 1.97 to 2.00 Å and 1 Sr at 2.18 Å. At a charge of 0 the defect has the localised electron. 70% of its orbital is on one W, with 22% in all on three O nearby. The W's 6 bonds to O, of 1.83 to 2.19 Å, change by between −0.04 and +0.10 Å.", "At a charge of 0 the defect can capture a hole from the valence-band top, which frees 3.66 eV. The atoms then move, by 2.8 amu^½ Å in mass-weighted distance, and give 0.98 eV to phonons, so the emission peaks at 2.68 eV. Of that relaxation, 0.33 eV is the correction for the cell's size, mostly for the ions' polarisation beyond it. The motion and its forces are only those within the cell. By the forces that set off that motion, the phonons' mean energy is 73 meV, and so the Huang–Rhys factor is 13. That makes the band 0.63 eV wide at half its height in the cold, and 0.67 eV at 300 K. The two states' parabolas cross 1.8 eV up, which is the classical barrier to capture without light. Any error in HSE06's gap passes into these energies. Stiff modes rule the phonons' mean energy, so the Huang–Rhys factor is a lower bound. The hole is taken from its band's edge, though by this method it first traps itself in this crystal, by 0.48 eV, which would lower the zero-phonon line by as much. In our tests in GaN, this method's emission peaks were 0.15 to 0.9 eV too low.", "By this method an electron also traps itself in the perfect crystal, by 0.57 eV, so no more than the rest of its depth binds it to the defect.", "These numbers aren't settled, and are only for information. Counted from the valence-band top, the runs put the level (0/−1) at 4.53 eV.", "H₂ is taken as no richer than at 1000 K and 1 bar, and all else is at 0 K. Steam and hydrogen's other gaseous compounds are counted only as solids at 0 K, so in a crystal that hydrogen reduces easily the true formation energy is higher. With the Fermi level less than 1.68 eV above the valence-band top its energy is below zero, so it would form until it had pushed the Fermi level back."], "on_the_method": {"known_error": "This sort of defect wasn't checked systematically, but donors' levels deeper than 0.1 eV were 0.4 eV from measured ones on average, and anion vacancies' 0.6 eV; formation energies were 0.5 eV off for Schottky and Frenkel pairs, nearly all in halides, and a like calculation of neutral oxygen vacancies was 0.8 eV off."}}, "run_times": {"this_property": ["Our DFT code, r²SCAN single point (20 atoms, 36 k-points): 8 s on 4 vCPUs (AMD EPYC 9R45).", "Our DFT code, HSE06 single point with band energies (20 atoms, 24 k-points, bands at 6 k-points): 1.9 min on 16 vCPUs (AMD EPYC).", "Our DFT code, r²SCAN single point with band energies (20 atoms, 80 k-points, bands at 4 k-points): 14 s on 4 vCPUs (AMD EPYC).", "Our DFT code, r²SCAN DFPT Γ-point phonons, permittivity and Born charges with their ground state (20 atoms, 36 k-points, further k-points of its own for the field's response): 29 s on 16 vCPUs (AMD EPYC).", "pydefect, finite-size charge corrections, 18 runs: 2 to 4 s each on 4 vCPUs, summing to 41 s.", "Its runs, timed or not, include those on the perfect crystal, and any on an element, but not those behind its hull of competing phases."]}}